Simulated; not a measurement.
{"formula": "Ra2ScOsO6", "space_group": "Fm-3m", "property": "Mössbauer parameters", "of": {"nucleus": "189Os"}, "method": {"name": "r²SCAN", "program": "dft", "known_error": "These runs use the DFT code's usual PAW data, as the ground state did."}, "notes": ["The parameters are for atoms at rest. Velocities are for the γ ray of 36.2 keV. The coupling is eQVzz, for the ground level's tabulated quadrupole moment Q of +860 mb (Stone, IAEA, INDC(NDS)-0833, 2021).", "The hyperfine field rests on the calculated magnetic order, leaves out its orbital and dipolar parts, which can be as large, and isn't given as a value. It has hardly been tested at this nucleus, and may be several times off.", "The isomer shift is against a source of ¹⁸⁹Ir, from the density at the nucleus by a straight line that is fitted to the measured shifts of 5 sites. So few sites, none of them in an alloy, make the known error itself unsure, and three of them are complex ions, which we calculated in salts of our own choice. We haven't compared this nucleus's calculated couplings with measured ones.", "Spin–orbit coupling is left out, which can move the gradients at and beside Os. In our tests it moved some heavy elements' by next to nothing, and Bi's in Bi₂Se₃ by over half.", "The gradients are those of the magnetic state, whose order, uneven filling of the orbitals or slight distortion can give a site a gradient or an asymmetry that the structure's symmetry forbids.", "The gradient at Os depends on how its open d shell is filled, which spin–orbit coupling, left out here, can change. In our tests on four salts of Fe with nearly degenerate d orbitals, the splittings were mostly 1.6 to 3 times too large.", "The remaining notes are on the crystal's structure and ground state.", "Nearly all the compounds of Ra from which the hull is built are copies of like elements' compounds, so a missing competing phase is likelier than usual.", "The magnetic orders were compared without spin–orbit coupling, which is strong on Os, and can change which is lowest.", "r²SCAN can choose the wrong magnetic order, or give one to a crystal that really has none."], "caution": "The crystal's structure or ground state is in some doubt; see the notes after the results.", "structure": {"cell": {"a": 8.257}, "sites": [["Ra", "8c", 0.25, 0.25, 0.25], ["Sc", "4a", 0, 0, 0], ["Os", "4b", 0.5, 0.5, 0.5], ["O", "24e", 0.2592, 0, 0]], "relaxed_in": "r²SCAN", "starting_structure": "a guess, made by putting other elements into another crystal's structure, with its cell estimated from like compounds, by learned potentials and a fit to DFT's volumes"}, "values": {"sites": {"Os": {"isomer_shift_mm_per_s": 0.09, "quadrupole_coupling_mm_per_s": 0.15, "Vzz_1e21_V_per_m2": 0.21, "asymmetry": 0, "Vzz_axis": "along ⟨100⟩ (towards a neighbouring O)", "contact_hyperfine_field_T": null}}}, "ground_state": {"method": "r²SCAN", "program": "dft", "energy_above_hull_meV_per_atom": 0, "magnetic_order": "antiferromagnetic"}, "notes_on_the_results": {"notes": ["At Os the calculation gives a contact hyperfine field of size 99.8 T.", "By Löwdin's projections in the DFT code, Os's d orbitals hold 5.74 electrons, and dxy + dx²−y² − (dxz + dyz)/2 − dz² is 0.00, with z along the axis of Vzz. These counts move charge from anions to cations, so they compare only between sites with like neighbours, and to about 0.03 electron. A positive imbalance makes Vzz more positive, but uneven p orbitals, which aren't counted, often outweigh it.", "The structure's symmetry would allow no gradient at Os, but the magnetic order, or a distortion too slight to be shown, breaks that symmetry.", "The remaining notes are on the crystal's structure and ground state.", "Without a U, the gap in r²SCAN of a compound with moments on an open d shell can be several times too narrow."]}, "run_times": {"this_property": ["r²SCAN single point with electric field gradients (20 atoms, 150 k-points, spin-polarised): 57 s on 4 vCPUs (Intel Xeon).", "r²SCAN single point (20 atoms, 150 k-points, spin-polarised): 17 s on 16 vCPUs (Intel Xeon).", "Together these used 8.3 vCPU-minutes."]}}